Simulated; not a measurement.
{"material": "amorphous Ga₀.₉Hf₀.₁O₁.₅₅ on InP", "family": "amorphous insulators on silicon, germanium and other cubic channels", "design": {"channel": "InP", "host": "Ga", "guest": "Hf", "share": 0.1, "nitrogen": 0}, "what": "one periodic stack of amorphous Ga₀.₉Hf₀.₁O₁.₅₅ and InP(001), with two interfaces", "formula": "Ga58Hf6In48O111P40", "method": "A stack is periodic, with two abrupt interfaces on InP(001), and has no native oxide, interlayer, hydrogen or fixed charge. Both of the channel's faces end in In. The insulator has just enough extra anions to take the electrons of the faces' cut bonds. The insulator was melted and quenched between the faces by the learned potential PET-MAD, with every mass set to 25 u, under restraints that keep the channel whole, its back bonds free of anions, the anions apart and the film unpolarised. Then r²SCAN relaxed it for up to about eight steps at one k-point, with the channel's inner planes held, and lined up the two sides by the potentials at their atoms. The insulator's edges are medians over 6 cells of the glass alone, which PET-MAD quenched and r²SCAN relaxed. They are from PBE0 with 1/ε∞ of exact exchange, in one snapshot of PET-MAD's zero-point and 300 K vibrations. The channel's edges are HSE06's at r²SCAN's lattice, with the valence edge raised as spin–orbit coupling raises r²SCAN's. The code is our DFT code, but for the channel's lattice and spin–orbit shift and the glass's ε∞, which are VASP's.", "check_against_measurements": {"summary": "This method failed its check, against internal photoemission from one group on 12 channels and photoemission from seven groups on silicon. Between channels, a change in the insulator's conduction edge over the channel's valence edge was 0.68 eV off (root mean square), where 0.5 was allowed and predicting no change gives 0.70. A change of insulator was 0.69 eV off for electrons, against 0.64, and 0.87 for holes, against 0.92. Without silica, both were about twice as far off as predicting no change. Against internal photoemission, the conduction edges of insulators other than silica lay 0.5 eV too low on silicon, on average, and 0.5 eV too high on germanium. Barriers for holes were 0.7 eV too high on average, and Al₂O₃'s and HfO₂'s on silicon 0.9 to 2.3 eV too high. Nine of the alloy channels weren't compared, SiGe among them. The channel's gap, which the barrier for electrons subtracts, is unchecked, as are the density, the permittivity and the bonds.", "properties": {}}, "caveats": ["The potential feels no long-range field, and it sets where the ions near the interface end up, and so the interface's dipole. Melting eight pairs again in r²SCAN moved their mean barriers by up to 0.7 eV, and the standard errors leave that out.", "A stack has a gap if r²SCAN gives it over 0.3 eV at its one k-point. The others are averaged in, and the mean is unsound if they are the majority.", "By our own rule, a cell is partly crystallised if its cations' strongest Bragg peak is over half a perfect crystal's. Glassy ones have 0.15 to 0.4 of it, and some lie between.", "The hybrid's gaps of these glasses can miss those of real films by about 2 eV either way. Silica's is 9.9 eV against a measured 8.9 (Afanas'ev and Stesmans, 2000)."], "this_stack": {"electron_barrier_ev": 0.655, "hole_barrier_ev": 2.886, "r2scan_gap_at_one_k_point_ev": 1.552}, "mean_of_all_stacks": {"electron_barrier_ev": 0.848, "hole_barrier_ev": 2.694, "percent_with_a_gap": 100.0}, "partly_crystallised": false, "strongest_bragg_peak_of_the_cations": 0.2, "mean_atom_of_the_channel_faces": {"bonds_to_insulator_anions": 2.438, "bonds_to_insulator_cations": 0.5, "bonds_along_the_face": 0.0, "share_with_under_four_bonds": 0.0}, "largest_force_left_ev_angstrom": 0.09, "quench_ps": 14.1, "structure_from_learned_potential": {"lattice_angstrom": [[11.81, 0.0, 0.0], [0.0, 11.81, 0.0], [0.0, 0.0, 32.684]], "sites_fractional": [["In", 0.9944, 0.0016, 0.4461], ["In", 0.25, 0.2345, 0.4499], ["In", 0.0152, 0.4936, 0.4577], ["In", 0.2355, 0.7378, 0.447], ["In", 0.5418, 0.0262, 0.4553], ["In", 0.7476, 0.2806, 0.4392], ["In", 0.5158, 0.517, 0.4595], ["In", 0.7694, 0.7442, 0.4559], ["P", 0.1383, 0.3788, 0.4084], ["P", 0.3885, 0.1196, 0.4086], ["P", 0.1254, 0.876, 0.4046], ["P", 0.381, 0.6237, 0.4103], ["P", 0.6104, 0.4, 0.4026], ["P", 0.8693, 0.1307, 0.4031], ["P", 0.6325, 0.8725, 0.4106], ["P", 0.8878, 0.6192, 0.4097], ["In", 0.0046, 0.2544, 0.3632], ["In", 0.2548, 0.0034, 0.3618], ["In", 0.9985, 0.7486, 0.3615], ["In", 0.2556, 0.5027, 0.3619], ["In", 0.4997, 0.2522, 0.3615], ["In", 0.7487, 0.9979, 0.3618], ["In", 0.5035, 0.7552, 0.3637], ["In", 0.7569, 0.509, 0.3613], ["P", 0.125, 0.125, 0.3162], ["P", 0.375, 0.375, 0.3162], ["P", 0.125, 0.625, 0.3162], ["P", 0.375, 0.875, 0.3162], ["P", 0.625, 0.125, 0.3162], ["P", 0.875, 0.375, 0.3162], ["P", 0.625, 0.625, 0.3162], ["P", 0.875, 0.875, 0.3162], ["In", 0.0, 0.0, 0.271], ["In", 0.25, 0.25, 0.271], ["In", 0.0, 0.5, 0.271], ["In", 0.25, 0.75, 0.271], ["In", 0.5, 0.0, 0.271], ["In", 0.75, 0.25, 0.271], ["In", 0.5, 0.5, 0.271], ["In", 0.75, 0.75, 0.271], ["P", 0.125, 0.375, 0.2258], ["P", 0.375, 0.125, 0.2258], ["P", 0.125, 0.875, 0.2258], ["P", 0.375, 0.625, 0.2258], ["P", 0.625, 0.375, 0.2258], ["P", 0.875, 0.125, 0.2258], ["P", 0.625, 0.875, 0.2258], ["P", 0.875, 0.625, 0.2258], ["In", 0.0, 0.25, 0.1807], ["In", 0.25, 0.0, 0.1807], ["In", 0.0, 0.75, 0.1807], ["In", 0.25, 0.5, 0.1807], ["In", 0.5, 0.25, 0.1807], ["In", 0.75, 0.0, 0.1807], ["In", 0.5, 0.75, 0.1807], ["In", 0.75, 0.5, 0.1807], ["P", 0.125, 0.125, 0.1355], ["P", 0.375, 0.375, 0.1355], ["P", 0.125, 0.625, 0.1355], ["P", 0.375, 0.875, 0.1355], ["P", 0.625, 0.125, 0.1355], ["P", 0.875, 0.375, 0.1355], ["P", 0.625, 0.625, 0.1355], ["P", 0.875, 0.875, 0.1355], ["In", 0.9979, 0.0006, 0.0905], ["In", 0.25, 0.2493, 0.0914], ["In", 0.0089, 0.4932, 0.0888], ["In", 0.2515, 0.7513, 0.0883], ["In", 0.5122, 0.9837, 0.0881], ["In", 0.7603, 0.2432, 0.0894], ["In", 0.5048, 0.4981, 0.09], ["In", 0.7488, 0.7505, 0.0881], ["P", 0.1161, 0.3511, 0.0442], ["P", 0.3913, 0.1275, 0.0503], ["P", 0.1348, 0.8943, 0.047], ["P", 0.3788, 0.6179, 0.0427], ["P", 0.6452, 0.3798, 0.0465], ["P", 0.8702, 0.1069, 0.0384], ["P", 0.6185, 0.8506, 0.0359], ["P", 0.892, 0.6358, 0.0459], ["In", 0.0103, 0.184, 0.9869], ["In", 0.2571, 0.0349, 0.0023], ["In", 0.0177, 0.7697, 0.0008], ["In", 0.2726, 0.4579, 0.0085], ["In", 0.5273, 0.2406, 0.0069], ["In", 0.7517, 0.9707, 0.9895], ["In", 0.5022, 0.6881, 0.9826], ["In", 0.7631, 0.5178, 0.0037], ["O", 0.2402, 0.4701, 0.8305], ["Ga", 0.6302, 0.6248, 0.8397], ["O", 0.0301, 0.7193, 0.7515], ["O", 0.1337, 0.1063, 0.7077], ["Ga", 0.1799, 0.7221, 0.6239], ["Hf", 0.0735, 0.4723, 0.577], ["O", 0.8666, 0.7847, 0.6265], ["Ga", 0.5912, 0.0818, 0.9217], ["Ga", 0.8182, 0.501, 0.5988], ["Ga", 0.1991, 0.9706, 0.734], ["Ga", 0.1633, 0.5891, 0.9316], ["Ga", 0.8428, 0.9667, 0.5172], ["Ga", 0.9973, 0.1669, 0.7936], ["O", 0.5462, 0.1545, 0.6562], ["O", 0.4176, 0.5611, 0.9394], ["O", 0.6879, 0.3279, 0.8154], ["O", 0.912, 0.8781, 0.9662], ["O", 0.3981, 0.6359, 0.5602], ["O", 0.3472, 0.1449, 0.8254], ["Ga", 0.582, 0.1646, 0.7105], ["O", 0.6231, 0.1783, 0.4697], ["Ga", 0.8391, 0.3976, 0.8291], ["Ga", 0.4598, 0.7316, 0.5972], ["O", 0.4473, 0.3481, 0.8315], ["O", 0.3301, 0.3106, 0.899], ["Ga", 0.9696, 0.6255, 0.7908], ["O", 0.6441, 0.5944, 0.9658], ["Ga", 0.4098, 0.0297, 0.8563], ["O", 0.8068, 0.7048, 0.5213], ["O", 0.9424, 0.2263, 0.6787], ["Ga", 0.427, 0.4081, 0.9291], ["Ga", 0.7988, 0.5564, 0.7117], ["Ga", 0.4631, 0.3648, 0.7765], ["Ga", 0.6281, 0.9578, 0.7921], ["O", 0.4747, 0.4401, 0.5162], ["O", 0.8568, 0.9001, 0.8816], ["Ga", 0.0021, 0.8849, 0.7637], ["Ga", 0.9411, 0.4194, 0.9179], ["Ga", 0.3588, 0.8996, 0.9229], ["Ga", 0.1425, 0.7097, 0.5293], ["Hf", 0.4468, 0.0331, 0.6213], ["O", 0.6225, 0.6435, 0.4805], ["O", 0.085, 0.6981, 0.6684], ["O", 0.0477, 0.5223, 0.8993], ["O", 0.9766, 0.4811, 0.8155], ["O", 0.1607, 0.6276, 0.5778], ["Ga", 0.7245, 0.7244, 0.6518], ["Ga", 0.601, 0.3989, 0.5485], ["O", 0.135, 0.2473, 0.8774], ["Hf", 0.7924, 0.9723, 0.6206], ["Ga", 0.5872, 0.9296, 0.5473], ["Ga", 0.6873, 0.5319, 0.9139], ["Ga", 0.8369, 0.9692, 0.831], ["O", 0.1973, 0.0028, 0.5474], ["Hf", 0.182, 0.8134, 0.8417], ["O", 0.0255, 0.8028, 0.5457], ["Ga", 0.1898, 0.2942, 0.9316], ["O", 0.3432, 0.1497, 0.5995], ["O", 0.7574, 0.5615, 0.6461], ["O", 0.248, 0.583, 0.7286], ["Ga", 0.3506, 0.5814, 0.8117], ["Ga", 0.2538, 0.2458, 0.5695], ["Ga", 0.5498, 0.6207, 0.7444], ["O", 0.3089, 0.0865, 0.7419], ["O", 0.1248, 0.6309, 0.4812], ["Ga", 0.2085, 0.2197, 0.7395], ["Ga", 0.8737, 0.3513, 0.519], ["O", 0.6277, 0.1322, 0.9727], ["O", 0.6764, 0.8786, 0.6572], ["O", 0.7383, 0.069, 0.8002], ["O", 0.5477, 0.0286, 0.7336], ["O", 0.8911, 0.3599, 0.462], ["O", 0.267, 0.9021, 0.9649], ["O", 0.5952, 0.1622, 0.8745], ["Ga", 0.6481, 0.2191, 0.6186], ["Ga", 0.3984, 0.6597, 0.8969], ["Ga", 0.7469, 0.2136, 0.7822], ["O", 0.1423, 0.9164, 0.7888], ["Ga", 0.9862, 0.1884, 0.8852], ["O", 0.452, 0.5221, 0.7712], ["Ga", 0.3271, 0.9196, 0.5356], ["O", 0.4446, 0.9262, 0.6695], ["Ga", 0.9259, 0.1898, 0.5833], ["Ga", 0.9966, 0.8389, 0.6613], ["O", 0.0607, 0.4272, 0.6329], ["Ga", 0.12, 0.1243, 0.5183], ["Ga", 0.975, 0.9329, 0.917], ["O", 0.5891, 0.7773, 0.5611], ["O", 0.2212, 0.4463, 0.9476], ["O", 0.4096, 0.3498, 0.981], ["O", 0.2885, 0.7167, 0.8082], ["O", 0.7121, 0.3528, 0.5095], ["O", 0.8951, 0.3209, 0.8761], ["O", 0.4005, 0.891, 0.5859], ["Ga", 0.8926, 0.743, 0.568], ["O", 0.7853, 0.7124, 0.7048], ["O", 0.8862, 0.3634, 0.5812], ["Ga", 0.5833, 0.893, 0.7037], ["O", 0.6317, 0.6815, 0.7878], ["O", 0.0645, 0.6792, 0.8321], ["Ga", 0.1562, 0.7007, 0.7202], ["O", 0.8299, 0.6024, 0.7685], ["O", 0.6701, 0.6915, 0.8896], ["O", 0.9366, 0.5908, 0.5816], ["O", 0.109, 0.865, 0.619], ["O", 0.9694, 0.0903, 0.9287], ["O", 0.5667, 0.665, 0.6358], ["O", 0.1144, 0.127, 0.4618], ["O", 0.7359, 0.5109, 0.856], ["Ga", 0.1014, 0.532, 0.8468], ["O", 0.2607, 0.2131, 0.5138], ["O", 0.8101, 0.8931, 0.5655], ["O", 0.6903, 0.5265, 0.5647], ["O", 0.9579, 0.0378, 0.596], ["O", 0.2606, 0.7988, 0.5086], ["Ga", 0.5837, 0.3094, 0.8596], ["O", 0.6005, 0.0146, 0.5951], ["O", 0.0136, 0.437, 0.5201], ["O", 0.9515, 0.0909, 0.8409], ["O", 0.4839, 0.9874, 0.8085], ["O", 0.2578, 0.8276, 0.7179], ["O", 0.6048, 0.2429, 0.5657], ["O", 0.024, 0.3134, 0.9446], ["O", 0.4712, 0.6054, 0.8506], ["O", 0.4642, 0.9634, 0.511], ["O", 0.2417, 0.6676, 0.8904], ["O", 0.7253, 0.2159, 0.7238], ["Hf", 0.2688, 0.2921, 0.8396], ["O", 0.0848, 0.2213, 0.5651], ["O", 0.4575, 0.7784, 0.9277], ["O", 0.6398, 0.5232, 0.7134], ["O", 0.1195, 0.6454, 0.9791], ["Ga", 0.0636, 0.9439, 0.5707], ["O", 0.8872, 0.2804, 0.788], ["O", 0.2513, 0.4055, 0.5716], ["O", 0.8578, 0.8964, 0.4675], ["O", 0.319, 0.9027, 0.867], ["O", 0.6712, 0.945, 0.9309], ["O", 0.5762, 0.4076, 0.9054], ["O", 0.5212, 0.2286, 0.7584], ["O", 0.8758, 0.8458, 0.7929], ["O", 0.9529, 0.0551, 0.757], ["Hf", 0.567, 0.4943, 0.6525], ["Ga", 0.2948, 0.4463, 0.7127], ["O", 0.3318, 0.7191, 0.6383], ["O", 0.8966, 0.9734, 0.6695], ["O", 0.1684, 0.3452, 0.7042], ["O", 0.3201, 0.3366, 0.7556], ["O", 0.5052, 0.4318, 0.598], ["Ga", 0.6627, 0.6584, 0.5346], ["O", 0.6804, 0.875, 0.7485], ["O", 0.8163, 0.477, 0.9425], ["Ga", 0.6899, 0.1832, 0.5216], ["O", 0.0552, 0.9056, 0.7104], ["Ga", 0.7112, 0.8427, 0.8908], ["O", 0.9941, 0.015, 0.5153], ["Ga", 0.9815, 0.0749, 0.7009], ["Ga", 0.3862, 0.4857, 0.564], ["Ga", 0.4296, 0.0998, 0.7747], ["O", 0.6897, 0.0171, 0.5163], ["Ga", 0.7669, 0.7523, 0.7628], ["O", 0.1835, 0.1723, 0.9694], ["Ga", 0.8039, 0.3017, 0.6863], ["O", 0.8884, 0.4293, 0.7016], ["O", 0.4272, 0.4591, 0.6823], ["Ga", 0.0301, 0.3613, 0.6807], ["O", 0.5034, 0.748, 0.715], ["O", 0.8505, 0.1899, 0.5314], ["Ga", 0.3763, 0.79, 0.6857], ["O", 0.0904, 0.8761, 0.8874], ["O", 0.4425, 0.0326, 0.9115], ["O", 0.1408, 0.2299, 0.7919], ["O", 0.6859, 0.3467, 0.6504], ["O", 0.7866, 0.1474, 0.6178], ["O", 0.6848, 0.8851, 0.8374]]}, "structure_after_r2scan": {"lattice_angstrom": [[11.81, 0.0, 0.0], [0.0, 11.81, 0.0], [0.0, 0.0, 32.684]], "sites_fractional": [["In", 0.9878, 0.9975, 0.4472], ["In", 0.2415, 0.2325, 0.451], ["In", 0.0051, 0.4908, 0.4581], ["In", 0.2282, 0.7339, 0.4479], ["In", 0.5337, 0.0266, 0.4559], ["In", 0.7433, 0.2746, 0.437], ["In", 0.5085, 0.5139, 0.4593], ["In", 0.7594, 0.7446, 0.4565], ["P", 0.1327, 0.3782, 0.4093], ["P", 0.3822, 0.1206, 0.4093], ["P", 0.1213, 0.875, 0.4055], ["P", 0.3752, 0.6228, 0.4105], ["P", 0.6065, 0.399, 0.4024], ["P", 0.8671, 0.1272, 0.4026], ["P", 0.6256, 0.8723, 0.4112], ["P", 0.8816, 0.6204, 0.4107], ["In", 0.003, 0.2526, 0.3628], ["In", 0.2523, 0.0013, 0.3621], ["In", 0.9962, 0.7466, 0.3617], ["In", 0.2522, 0.5004, 0.3619], ["In", 0.4969, 0.2497, 0.3614], ["In", 0.7449, 0.9944, 0.3617], ["In", 0.5003, 0.7528, 0.3636], ["In", 0.755, 0.5079, 0.3614], ["P", 0.125, 0.125, 0.3162], ["P", 0.375, 0.375, 0.3162], ["P", 0.125, 0.625, 0.3162], ["P", 0.375, 0.875, 0.3162], ["P", 0.625, 0.125, 0.3162], ["P", 0.875, 0.375, 0.3162], ["P", 0.625, 0.625, 0.3162], ["P", 0.875, 0.875, 0.3162], ["In", 0.0, 0.0, 0.271], ["In", 0.25, 0.25, 0.271], ["In", 0.0, 0.5, 0.271], ["In", 0.25, 0.75, 0.271], ["In", 0.5, 0.0, 0.271], ["In", 0.75, 0.25, 0.271], ["In", 0.5, 0.5, 0.271], ["In", 0.75, 0.75, 0.271], ["P", 0.125, 0.375, 0.2258], ["P", 0.375, 0.125, 0.2258], ["P", 0.125, 0.875, 0.2258], ["P", 0.375, 0.625, 0.2258], ["P", 0.625, 0.375, 0.2258], ["P", 0.875, 0.125, 0.2258], ["P", 0.625, 0.875, 0.2258], ["P", 0.875, 0.625, 0.2258], ["In", 0.0, 0.25, 0.1807], ["In", 0.25, 0.0, 0.1807], ["In", 0.0, 0.75, 0.1807], ["In", 0.25, 0.5, 0.1807], ["In", 0.5, 0.25, 0.1807], ["In", 0.75, 0.0, 0.1807], ["In", 0.5, 0.75, 0.1807], ["In", 0.75, 0.5, 0.1807], ["P", 0.125, 0.125, 0.1355], ["P", 0.375, 0.375, 0.1355], ["P", 0.125, 0.625, 0.1355], ["P", 0.375, 0.875, 0.1355], ["P", 0.625, 0.125, 0.1355], ["P", 0.875, 0.375, 0.1355], ["P", 0.625, 0.625, 0.1355], ["P", 0.875, 0.875, 0.1355], ["In", 0.995, 0.0027, 0.0907], ["In", 0.2487, 0.2498, 0.0911], ["In", 0.0057, 0.4952, 0.0888], ["In", 0.2498, 0.7522, 0.0889], ["In", 0.5095, 0.9855, 0.0878], ["In", 0.7573, 0.2453, 0.0895], ["In", 0.5022, 0.5002, 0.09], ["In", 0.7465, 0.7519, 0.0879], ["P", 0.1089, 0.3495, 0.0447], ["P", 0.387, 0.1266, 0.0488], ["P", 0.1332, 0.8962, 0.0478], ["P", 0.372, 0.6178, 0.0429], ["P", 0.6422, 0.3822, 0.0464], ["P", 0.8626, 0.1065, 0.0387], ["P", 0.6123, 0.85, 0.0354], ["P", 0.8892, 0.6379, 0.045], ["In", 0.0005, 0.1874, 0.9881], ["In", 0.2485, 0.0371, 0.001], ["In", 0.0151, 0.7751, 0.0012], ["In", 0.2616, 0.4601, 0.0089], ["In", 0.5206, 0.2463, 0.007], ["In", 0.743, 0.9726, 0.9896], ["In", 0.4913, 0.6904, 0.9826], ["In", 0.755, 0.5229, 0.0033], ["O", 0.2219, 0.4732, 0.8306], ["Ga", 0.6131, 0.6253, 0.8401], ["O", 0.0131, 0.72, 0.7515], ["O", 0.1153, 0.1073, 0.7078], ["Ga", 0.1617, 0.7259, 0.6238], ["Hf", 0.0574, 0.4754, 0.5779], ["O", 0.8472, 0.7865, 0.6265], ["Ga", 0.5703, 0.078, 0.9242], ["Ga", 0.8015, 0.5026, 0.5993], ["Ga", 0.1813, 0.9719, 0.7339], ["Ga", 0.1511, 0.5895, 0.932], ["Ga", 0.8273, 0.9722, 0.5173], ["Ga", 0.979, 0.1679, 0.7934], ["O", 0.5281, 0.1535, 0.657], ["O", 0.4075, 0.5622, 0.939], ["O", 0.671, 0.3211, 0.8184], ["O", 0.9042, 0.8803, 0.9667], ["O", 0.3814, 0.637, 0.5605], ["O", 0.3294, 0.1484, 0.8261], ["Ga", 0.5626, 0.1659, 0.7114], ["O", 0.6154, 0.1803, 0.4688], ["Ga", 0.822, 0.3976, 0.8303], ["Ga", 0.4428, 0.7332, 0.5971], ["O", 0.4285, 0.3515, 0.8312], ["O", 0.314, 0.311, 0.8986], ["Ga", 0.9526, 0.6278, 0.7912], ["O", 0.6315, 0.5942, 0.966], ["Ga", 0.4045, 0.045, 0.8598], ["O", 0.7915, 0.7064, 0.5223], ["O", 0.9237, 0.2268, 0.6795], ["Ga", 0.4104, 0.4087, 0.9293], ["Ga", 0.7798, 0.5569, 0.7114], ["Ga", 0.4429, 0.3669, 0.776], ["Ga", 0.61, 0.9581, 0.7929], ["O", 0.4607, 0.4421, 0.5167], ["O", 0.8413, 0.9015, 0.8823], ["Ga", 0.9837, 0.8851, 0.7634], ["Ga", 0.9277, 0.42, 0.9183], ["Ga", 0.3313, 0.8997, 0.9217], ["Ga", 0.127, 0.7113, 0.5292], ["Hf", 0.4282, 0.0336, 0.622], ["O", 0.6105, 0.6436, 0.4807], ["O", 0.066, 0.7009, 0.668], ["O", 0.0332, 0.5252, 0.9003], ["O", 0.9576, 0.4854, 0.8174], ["O", 0.1439, 0.63, 0.5784], ["Ga", 0.7059, 0.7262, 0.652], ["Ga", 0.5854, 0.4015, 0.5495], ["O", 0.1175, 0.2506, 0.8776], ["Hf", 0.7732, 0.9744, 0.6205], ["Ga", 0.5706, 0.932, 0.5477], ["Ga", 0.6712, 0.5291, 0.9142], ["Ga", 0.8203, 0.9683, 0.8314], ["O", 0.1825, 0.0041, 0.5483], ["Hf", 0.1696, 0.82, 0.8406], ["O", 0.0104, 0.8041, 0.5465], ["Ga", 0.1751, 0.2962, 0.9318], ["O", 0.3246, 0.1516, 0.6016], ["O", 0.7392, 0.5621, 0.6468], ["O", 0.2292, 0.5845, 0.7268], ["Ga", 0.3332, 0.5836, 0.8122], ["Ga", 0.2369, 0.2479, 0.5709], ["Ga", 0.531, 0.622, 0.7447], ["O", 0.2903, 0.0876, 0.743], ["O", 0.1138, 0.6299, 0.4817], ["Ga", 0.1901, 0.2206, 0.7396], ["Ga", 0.8589, 0.3529, 0.5196], ["O", 0.6195, 0.1359, 0.9722], ["O", 0.6587, 0.8808, 0.658], ["O", 0.7202, 0.0694, 0.8015], ["O", 0.5289, 0.0298, 0.7345], ["O", 0.8797, 0.3581, 0.463], ["O", 0.2311, 0.9088, 0.9614], ["O", 0.5522, 0.1543, 0.8745], ["Ga", 0.6281, 0.2186, 0.6187], ["Ga", 0.3835, 0.6616, 0.8975], ["Ga", 0.7302, 0.2133, 0.7828], ["O", 0.1235, 0.9191, 0.7883], ["Ga", 0.9707, 0.1879, 0.8849], ["O", 0.4326, 0.524, 0.7713], ["Ga", 0.3118, 0.9216, 0.5356], ["O", 0.4263, 0.9275, 0.6703], ["Ga", 0.9097, 0.1919, 0.5841], ["Ga", 0.9777, 0.8412, 0.6609], ["O", 0.0444, 0.4297, 0.6339], ["Ga", 0.1074, 0.1264, 0.519], ["Ga", 0.9622, 0.9353, 0.917], ["O", 0.5736, 0.7795, 0.5617], ["O", 0.2116, 0.4479, 0.9474], ["O", 0.3991, 0.3523, 0.9816], ["O", 0.272, 0.7191, 0.8072], ["O", 0.6982, 0.3572, 0.5115], ["O", 0.8802, 0.3211, 0.877], ["O", 0.3841, 0.8924, 0.5863], ["Ga", 0.8769, 0.7451, 0.5683], ["O", 0.7656, 0.713, 0.705], ["O", 0.8703, 0.3646, 0.5825], ["Ga", 0.5646, 0.8948, 0.7043], ["O", 0.6149, 0.6805, 0.788], ["O", 0.0485, 0.684, 0.8319], ["Ga", 0.1377, 0.7025, 0.7196], ["O", 0.8138, 0.6033, 0.7681], ["O", 0.652, 0.6918, 0.89], ["O", 0.92, 0.5931, 0.5832], ["O", 0.0912, 0.869, 0.6194], ["O", 0.9559, 0.093, 0.929], ["O", 0.5481, 0.6668, 0.6365], ["O", 0.106, 0.1249, 0.4627], ["O", 0.7189, 0.5112, 0.856], ["Ga", 0.0848, 0.538, 0.8476], ["O", 0.2478, 0.2154, 0.5155], ["O", 0.7954, 0.8975, 0.5656], ["O", 0.6728, 0.5304, 0.5662], ["O", 0.9411, 0.0408, 0.5974], ["O", 0.2456, 0.8003, 0.5092], ["Ga", 0.5599, 0.3053, 0.8598], ["O", 0.5831, 0.0165, 0.5958], ["O", 0.9973, 0.44, 0.5214], ["O", 0.9337, 0.0918, 0.8406], ["O", 0.4688, 0.9922, 0.8106], ["O", 0.2392, 0.8291, 0.7177], ["O", 0.5871, 0.2442, 0.5659], ["O", 0.0119, 0.3191, 0.9467], ["O", 0.4541, 0.6082, 0.8506], ["O", 0.4488, 0.966, 0.5113], ["O", 0.2269, 0.6694, 0.8903], ["O", 0.706, 0.2179, 0.7248], ["Hf", 0.2497, 0.2948, 0.8394], ["O", 0.069, 0.2223, 0.5661], ["O", 0.4346, 0.7822, 0.9289], ["O", 0.6208, 0.5235, 0.7141], ["O", 0.1149, 0.647, 0.9801], ["Ga", 0.0461, 0.9476, 0.5707], ["O", 0.8692, 0.2826, 0.7887], ["O", 0.2345, 0.408, 0.5726], ["O", 0.8466, 0.8983, 0.4686], ["O", 0.3051, 0.9116, 0.8655], ["O", 0.6556, 0.9444, 0.9314], ["O", 0.5607, 0.4027, 0.9055], ["O", 0.5005, 0.2303, 0.7587], ["O", 0.8583, 0.8462, 0.7929], ["O", 0.9336, 0.0572, 0.7567], ["Hf", 0.5487, 0.4948, 0.6528], ["Ga", 0.2747, 0.4467, 0.7122], ["O", 0.3136, 0.7218, 0.6383], ["O", 0.8769, 0.9743, 0.6698], ["O", 0.1481, 0.3458, 0.7047], ["O", 0.2997, 0.3389, 0.7558], ["O", 0.4873, 0.4331, 0.5985], ["Ga", 0.6469, 0.6604, 0.5348], ["O", 0.6612, 0.8753, 0.7492], ["O", 0.8024, 0.4778, 0.9422], ["Ga", 0.674, 0.1881, 0.5215], ["O", 0.0366, 0.9069, 0.7102], ["Ga", 0.6956, 0.8424, 0.8912], ["O", 0.9801, 0.0183, 0.5169], ["Ga", 0.9627, 0.0755, 0.7006], ["Ga", 0.3696, 0.4868, 0.5636], ["Ga", 0.4105, 0.1, 0.7761], ["O", 0.6726, 0.0194, 0.5166], ["Ga", 0.7486, 0.7525, 0.7627], ["O", 0.1723, 0.1759, 0.9698], ["Ga", 0.7843, 0.3007, 0.6861], ["O", 0.8682, 0.4288, 0.7017], ["O", 0.4088, 0.4589, 0.6826], ["Ga", 0.0102, 0.3624, 0.6809], ["O", 0.4844, 0.7497, 0.7159], ["O", 0.8337, 0.1908, 0.5325], ["Ga", 0.3585, 0.7906, 0.6858], ["O", 0.0747, 0.8807, 0.8855], ["O", 0.4201, 0.032, 0.9168], ["O", 0.1218, 0.2311, 0.7919], ["O", 0.6646, 0.3463, 0.6513], ["O", 0.7678, 0.1495, 0.6193], ["O", 0.6694, 0.8842, 0.8378]]}, "definitions": "The barrier for holes is the channel's valence edge less the insulator's, and that for electrons is the insulator's conduction edge less the channel's. By our own rule, the glass's valence edge passes over one filled level for every 20 anions, which in oxides usually puts it 0.2 to 0.7 eV under the highest, and with nitrogen can put it further. Its conduction edge passes over up to as many empty levels that are spread over fewer than ten atoms.", "run_times": ["r²SCAN and HSE06 on the channel's crystal in our DFT code (8 atoms): 28 s on 16 vCPUs (AMD EPYC).", "melt, quench and vibrations of the glass with PET-MAD, 6 runs (120 atoms): 2,593 to 2,874 s each on 4 vCPUs (AMD EPYC).", "r²SCAN relaxation of the glass in our DFT code, 6 runs (120 atoms): 208 to 909 s each on 16 vCPUs (AMD EPYC, Intel Xeon).", "levels of the glass in our DFT code, once with HSE06 and twice with dielectric-dependent PBE0, 6 runs (120 atoms): 415 to 1,217 s each on 16 vCPUs (AMD EPYC, Intel Xeon).", "melt and quench of the insulator on the channel with PET-MAD, 10 runs (263 atoms): 613 to 1,457 s each on 16 vCPUs (AMD EPYC, Intel Xeon).", "r²SCAN relaxation of the stack in our DFT code, 10 runs (263 atoms): 248 to 883 s each on 16 vCPUs (AMD EPYC, Intel Xeon)."]}